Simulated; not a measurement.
{"formula": "Mn6OF11", "space_group": "C2", "property": "lattice thermal conductivity", "of": {"temperature_K": 600}, "method": {"name": "the phonons' Boltzmann equation with three-phonon, four-phonon and isotope scattering but none by spins, and wave-like tunnelling between branches, on forces from r²SCAN+U", "program": "The DFT code, phono3py 4.13 and FourPhonon 1.3, with our own scripts for the force constants", "known_error": "In our tests near 300 K, some in PBEsol, crystals that were too anharmonic for this method or had imaginary modes came out at 0.3 to 4 times the measured value."}, "notes": ["The crystal is taken as perfectly ordered, and any mixing of its elements on one kind of site, as in a solid solution, would usually lower the conductivity, and greatly if their masses differ widely.", "The forces are those of the ferrimagnetic state that was calculated, at 0 K. Heat that the spins carry is left out, and so is their scattering of phonons. That scattering would lower the lattice's part, above all where the spins are disordered. In our test at 300 K, MnF₂, MnO and MnTe, and NiO and Fe₂O₃ with a U, came out at 0.7 to 1.4 times their measured conductivities, but Cr₂O₃ at 3.4 times.", "An element's sites are numbered in the order in which the structure lists them.", "Wavevectors q are in the reciprocal axes of the conventional cell.", "The remaining notes are on the crystal's structure and ground state.", "In our tests on five chlorides and bromides, the gap in r²SCAN with a U was up to 1.5 eV too narrow. We have tested no fluoride, whose gap may be several eV too narrow.", "r²SCAN+U can choose the wrong magnetic order, or give one to a crystal that really has none."], "caution": "Some of these results are doubtful; see the notes after them.", "values": {"conductivity_W_per_m_K": null}, "structure": {"cell": {"a": 9.533, "b": 6.738, "c": 7.644, "beta": 110.8}, "sites": [["Mn", "2a", 0, 0, 0], ["Mn", "2b", 0, 0.0251, 0.5], ["Mn", "4c", 0.1572, 0.536, 0.1573], ["Mn", "4c", 0.1682, 0.5298, 0.6674], ["O", "2a", 0, 0.7265, 0], ["F", "2a", 0, 0.3025, 0], ["F", "4c", 0.064, 0.5276, 0.3694], ["F", "4c", 0.0958, 0.0207, 0.2896], ["F", "4c", 0.1675, 0.2225, 0.6632], ["F", "4c", 0.1758, 0.8369, 0.6694], ["F", "4c", 0.226, 0.0179, 0.0326]], "relaxed_in": "r²SCAN+U (U = 1.7 eV on Mn)", "starting_structure": "a calculated one from the Alexandria database"}, "ground_state": {"method": "r²SCAN+U", "program": "dft", "energy_above_hull_meV_per_atom": 27, "magnetic_order": "ferrimagnetic"}, "notes_on_the_results": {"notes": ["The conductivity isn't settled, since in displacements as large as thermal motion's at 600 K the cubic forces are 33.9% of the harmonic ones, and we trust force constants of the lattice at rest only up to 30%. The fitted force constants give no imaginary phonon.", "Its phonons' widths are on average 10.9% of their frequencies, where we trust this perturbation theory only up to 8%. The solution itself came to 1.97 W/(m K), as a mean over directions. That and the figures below may be far off, and count as no values. In our tests, crystals that were too anharmonic mostly came out at 0.4 to 0.9 times their measured conductivities, but CuI at 4 times. The force constants were fitted to the forces in 142 randomly displaced supercells, without the long-range forces of Born charges, for which the crystal's gap in r²SCAN+U is too narrow.", "By direction, the solution came to 2.00 W/(m K) along a, 1.98 along b and 1.74 along c, and its principal values are 1.67, 1.98 and 2.25. The lowest lies 20° from c.", "The heat capacity is 3.14 MJ/(m³ K). In displacements as large as classical thermal motion's, the cubic forces are 34% of the harmonic ones. The strongest bonds set that figure, which says little of a loosely held atom. Over all the modes, most of which carry little heat, the phonons' widths are on average 10.9% of their frequencies. Four-phonon collisions make 21% of the scattering of those that carry the heat.", "Half of the heat is carried by phonons below 65 cm⁻¹, and nine tenths below 178, in a spectrum that reaches 540 and whose widest gap runs from 478 to 522. Half is carried by free paths of over 4.7 nm, in modes that hold 1.2% of the heat capacity. Half is carried by phonons that are faster than 2.7 km/s, and half by those that live longer than 1.3 ps. These medians follow whichever modes still carry the heat, so more scattering can raise them.", "By frequency, in steps of 25 cm⁻¹ from zero, the shares of the heat are 11, 25, 23, 14, 9, 5, 3, 3, 1 and 1%, with 5% above 250. By branch, counted from the lowest at each wavevector, the first 6 carry 29, 24, 7, 4, 2 and 3%, and the other 48 together 30%.", "These are the 8 modes with the largest shares of the heat on this mesh of 350 wavevectors, each with its number of equivalent wavevectors, its frequency, speed and lifetime, and their joint share: branch 2 at q = (1/5, 1/7, −1/5), ×4, 47 cm⁻¹, 5.5 km/s, 2.5 ps, 2.4%; branch 1 at q = (1/5, 1/7, 0), ×4, 25 cm⁻¹, 3.0 km/s, 7.6 ps, 2.1%; branch 3 at q = (0, 1/7, 0), ×2, 48 cm⁻¹, 6.5 km/s, 3.0 ps, 2.0%; branch 2 at q = (0, 1/7, 0), ×2, 21 cm⁻¹, 2.9 km/s, 14 ps, 2.0%; branch 2 at q = (1/5, 0, 0), ×2, 24 cm⁻¹, 3.2 km/s, 10 ps, 1.8%; branch 2 at q = (1/5, 1/7, 0), ×4, 37 cm⁻¹, 3.5 km/s, 4.8 ps, 1.7%; branch 1 at q = (0, 1/7, 1/5), ×4, 31 cm⁻¹, 2.7 km/s, 7.0 ps, 1.7%; branch 1 at q = (1/5, 0, 0), ×2, 18 cm⁻¹, 3.0 km/s, 10 ps, 1.6%. The modes nearest Γ also stand for the longer waves that the mesh misses, so their shares, and those of the lowest frequencies, depend on the mesh. The four-phonon rates are sampled at random, so the lifetime and share of a mode that is scattered mostly that way can be far off.", "It would be 16% higher without four-phonon scattering, the same with one isotope of each element, and the same by relaxation times, which treat every collision as resisting the flow. Tunnelling between modes gives 47% of it, or 0.93 W/(m K), which is left out of the shares of the heat above. Our own correction for the longest sound waves, which phono3py's mesh samples poorly, gives 6% of the conductivity. In grains of 100 nm, whose walls scatter every phonon, it is 1.88 W/(m K), or 95% as much. That includes 0.93 W/(m K) of tunnelling, which was calculated again with the walls' scattering added to the modes' widths. Of the heat in those grains, tunnelling aside, half is carried below 68 cm⁻¹ and nine tenths below 183, and the lowest three branches carry 58%. With tunnelling, the conductivity within such a grain is 1.91 W/(m K) along a, 1.89 along b and 1.66 along c. Tunnelling isn't calculated again for the mean values without four-phonon scattering and with one isotope of each element, but is held at 0.93 W/(m K).", "By the fitted force constants, the lowest optical mode at Γ is 55 cm⁻¹, with 89% of its kinetic energy on F (26% on F2 and 24% on F4); and the lowest mode of the waves that double the cell, at q = (0, 0, 1/2), is 49 cm⁻¹, moving the atoms mostly along b, with 65% of its kinetic energy on Mn (30% on Mn3 and 25% on Mn4) and 29% on F. A mode can be low because its atoms are heavy, so these shares needn't show which atom is held most loosely.", "At 600 K its phonons are strongly damped. Heat then also shifts their frequencies, which is left out, and can change the value by a third or more. This cell is nearly made up of copies of a smaller one, whose branches it folds together, so tunnelling's share isn't settled. In our test, on structures that a learned potential relaxed and with its forces, practically pure MgO, Si and AlN in cells of 16 to 64 atoms got 11 to 25% less conductivity than in their own cells, and up to 22% of it counted as tunnelling, against under 1%.", "A separate calculation of its harmonic spectrum, by frozen waves, found no imaginary mode at its own wavevectors.", "The remaining notes are on the crystal's structure and ground state.", "Another structure of this formula, one from the Materials Project in space group P-1, lies 16 meV per atom below the crystal."]}, "run_times": {"this_property": ["Drawing of randomly displaced supercells: 4 s on 4 vCPUs (AMD EPYC).", "r²SCAN+U single point, 146 runs (spin-polarised): from 42 s (54 atoms, 3×3×3 k-mesh) to 6.5 min (90 atoms, 30 k-points) on 16 vCPUs, summing to 7.3 h.", "phono3py and FourPhonon, phonon Boltzmann transport with three-phonon scattering and randomly sampled four-phonon processes, after a fit of force constants to given forces (18 atoms, 350 three-phonon q-points): 9.8 min on 16 vCPUs (AMD EPYC).", "Together these used 120 vCPU-hours."]}}